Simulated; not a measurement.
{"material": "amorphous Y₃₈Al₃₄Hf₂₈ oxynitride with 44% N", "nominal_atomic_percent": {"Al": 14.5, "Hf": 11.94, "N": 25.23, "O": 32.11, "Y": 16.21}, "how_its_cells_were_made": "The learned potential PET-MAD-S 1.6 cooled 6 melts of about 102 atoms (starting temperature 4300 to 4500 K) at 95 to 99 K/ps, with its pressure corrected to DFT's, to 45% of their starting temperature, and then to 300 K in a few ps. VASP, in r²SCAN+rVV10 without spin, then relaxed each glass's atoms and volume at 0 K. Springs kept the hot anions from pairing. So fast a quench leaves more disorder than a real glass has, and the composition may really crystallise or unmix.", "cell": "Number 5 of 6. One cell's values scatter about the glass's.", "atoms_in_the_cell": {"Al": 15, "Hf": 12, "N": 26, "O": 33, "Y": 17}, "structure": {"method": "A learned potential's quench, last relaxed in r²SCAN+rVV10 by our DFT code.", "cubic_cell_side_angstrom": 11.043, "positions_angstrom": {"Al": [[8.31, 5.57, 8.22], [9.61, 5.19, 0.52], [3.36, 7.95, 0.76], [9.32, 0.41, 7.09], [8.49, 2.32, 0.57], [1.81, 5.32, 0.28], [1.3, 1.71, 8.01], [0.65, 6.49, 2.25], [7.47, 2.59, 8.75], [0.48, 2.7, 10.76], [0.73, 8.47, 11.0], [5.54, 1.15, 10.44], [4.29, 10.36, 2.01], [10.94, 0.53, 5.07], [5.48, 9.05, 10.34]], "Hf": [[10.73, 8.39, 8.13], [2.85, 10.58, 9.96], [7.11, 10.63, 1.58], [5.99, 7.74, 2.52], [10.94, 6.48, 5.55], [7.41, 10.0, 8.5], [0.79, 3.39, 3.07], [5.56, 6.75, 8.69], [7.81, 7.65, 6.11], [3.44, 2.29, 1.04], [5.66, 9.77, 4.96], [6.72, 3.74, 6.23]], "N": [[7.75, 0.94, 8.0], [0.11, 4.47, 0.01], [5.27, 10.62, 9.35], [10.68, 1.84, 3.85], [3.78, 1.69, 10.19], [9.61, 6.7, 7.44], [9.89, 6.63, 1.71], [1.68, 7.2, 0.8], [6.96, 2.41, 10.55], [6.97, 9.46, 6.58], [10.74, 4.82, 4.21], [1.09, 7.91, 6.6], [9.21, 7.28, 4.69], [9.53, 9.95, 8.14], [1.69, 5.01, 2.18], [6.79, 6.02, 7.14], [6.82, 8.08, 9.49], [8.51, 3.8, 7.76], [2.87, 9.89, 0.81], [6.29, 7.65, 4.57], [1.4, 2.13, 1.23], [1.45, 9.08, 9.35], [8.08, 3.66, 4.75], [5.54, 9.16, 1.1], [6.38, 10.96, 3.52], [11.0, 1.3, 6.8]], "O": [[2.91, 2.27, 7.31], [4.92, 3.29, 2.26], [3.34, 4.21, 0.29], [1.06, 3.1, 9.07], [4.22, 11.0, 5.65], [1.98, 5.68, 9.49], [8.52, 3.97, 1.3], [8.11, 10.19, 10.76], [0.73, 7.53, 3.71], [10.27, 8.02, 10.12], [1.22, 0.66, 9.48], [4.15, 9.14, 3.48], [2.55, 3.16, 4.1], [9.93, 1.87, 10.7], [8.34, 1.17, 1.88], [4.3, 6.81, 1.83], [4.93, 4.21, 5.17], [5.36, 0.68, 1.1], [0.62, 4.76, 6.73], [7.0, 6.22, 1.73], [10.97, 9.75, 1.05], [4.09, 7.91, 10.09], [3.36, 0.75, 2.69], [2.94, 6.26, 4.82], [0.73, 10.22, 4.23], [4.46, 7.91, 7.29], [3.79, 5.38, 7.54], [5.77, 2.98, 8.04], [9.23, 11.04, 5.33], [6.22, 1.84, 5.61], [7.96, 8.85, 2.19], [5.47, 5.18, 9.87], [8.69, 5.68, 10.05]], "Y": [[6.22, 4.4, 0.66], [2.62, 4.19, 6.07], [9.92, 8.7, 3.18], [4.56, 1.9, 4.15], [10.06, 3.37, 5.87], [8.66, 5.41, 3.37], [2.61, 7.38, 8.27], [1.23, 0.14, 2.23], [8.1, 1.46, 4.08], [2.25, 8.61, 4.78], [4.87, 6.39, 5.76], [8.38, 7.8, 0.15], [5.05, 1.0, 7.38], [11.02, 5.0, 8.87], [10.2, 10.8, 10.2], [3.62, 5.07, 3.0], [3.7, 3.84, 9.16]]}}, "density": {"method": "The volume that VASP's r²SCAN+rVV10 gave after the learned potential's quench.", "known_error": "It was 4% from the measured density (root mean square) in 45 oxide glasses and dense films.", "g_per_cm3": 6.1}, "thermal_conductivity": {"method": "Calculated by the harmonic theory of Allen and Feldman, in r²SCAN+rVV10 without spin, by our plane-wave PAW DFT code. That relaxed the cell's atoms again at its volume, to 0.003 eV/Å, and found its force constants by perturbation theory, at 500 eV and Γ. They were interpolated to 4×4×4 wavevectors, with the long-ranged forces of the Born charges. A mode's diffusivity sums its couplings to the others by the heat flux, and we gave that sum's delta function a Gaussian's standard deviation of 1.2 meV, which is four spacings of the lower half of the modes. The modes have Bose–Einstein statistics, and the structure is frozen at every temperature. Anharmonicity, the long free paths of sound waves, any electrons' heat and a film's interfaces are left out.", "known_error": "It usually reads low, and it failed its check on films. For about 55 bulk oxide glasses at room temperature, it gave a median 0.8 of the measured value, and 0.65 to 1.1 for eight in ten. About a quarter of those were measured as diffusivities, which we multiplied by our own heat capacities. For 19 oxide and nitride films the median was 0.8 too, but that range was 0.5 to 1.6, and it predicted the changes between one laboratory's films no better than assuming none. In–Zn and In–Ga–Zn oxides read 0.45 to 0.75, and no oxide of Hf or Zr could be checked. Other temperatures are nearly unchecked, and the cold values can be much lower still, as Si₃N₄'s was at 100 K.", "at_300_k_w_per_m_k": 0.829, "along_x_y_and_z_at_300_k_w_per_m_k": [0.806, 0.802, 0.879], "by_temperature_w_per_m_k": {"100 K": 0.4, "150 K": 0.558, "200 K": 0.678, "250 K": 0.766, "300 K": 0.829, "400 K": 0.909, "500 K": 0.954, "600 K": 0.981}}, "dielectric_response": {"method": "Perturbation theory in r²SCAN+rVV10 by our DFT code, on a shifted 2×2×2 mesh, with the ions' part from the harmonic modes at Γ. One soft mode can dominate that part in a cell.", "known_error": "These weren't themselves checked against measurements. In 356 oxide cells both constants were a median 2% above those of a method in VASP, whose static constant erred by about 25% against measured oxides. That one was 1.6 to 1.8 times too high for five of nine films with much La or Zr, and only 0.4 to 0.6 of the four highest measured constants, those of Nb₂O₅, SrTa₂O₆, LaLuO₃ and a bismuth borate.", "electronic_dielectric_constant": 4.83, "static_dielectric_constant": 22.1, "mean_born_charges_e": {"Al": 2.7, "Hf": 4.45, "N": -2.95, "O": -2.46, "Y": 3.77}}, "run_times": ["r²SCAN+rVV10 relaxation, perturbation theory with a field and Allen–Feldman sums in our DFT code (103 atoms): 816 s on 16 vCPUs (AMD EPYC)."]}